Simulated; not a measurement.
{"what": "The passage of one Zn atom through monolayer 1T-PtSe₂ with two Se vacancies, one in each face and as close as they can be.", "series": ["Metals through monolayer 1T-PtSe₂ with two Se vacancies, one in each face and as close as they can be (the metal changes)", "Zn through openings in monolayer 1T-PtSe₂ (the opening changes)", "Zn through sheets with two chalcogen vacancies, one in each face and as close as they can be (the sheet changes)"], "method": "Plane-wave PAW DFT in our DFT code, with a smooth cutoff about 570 eV, Gaussian smearing of 0.01 eV, a dipole correction and a search for lower electronic states at each minimum and top. Structures, and every value that names no other method, are from r²SCAN+rVV10 on Γ alone, at its own lattice constant. The values of HSE06+rVV10, rev-vdW-DF2, RPBE are single points at those structures, and not their own minima or saddles. HSE06's rVV10 has our DFT code's own fitted damping. RPBE has no dispersion. Each value under energies includes the change that r²SCAN+rVV10 gave on a Γ-centred 3×3 k-mesh. The periodic cell is neutral, with one guest, and the sheet free-standing, with no substrate, metal film or field. Energies are static, with no zero-point or thermal terms, and with collinear spin and no spin–orbit coupling.", "search": "The learned potential PET-MAD-S 1.6 proposed the structures: it dropped the atom on up to ten spots of each face (or of one, where they're alike) and put it at 16 random places in the sheet, all within 3.4 Å of the defect's middle, and relaxed 11 ways through, of which 3 had their minima relaxed in DFT. The minima and tops given here were then relaxed in r²SCAN+rVV10, with every atom free and the cell fixed, the tops by a climbing elastic band. The atom was also dropped into the widest channel in r²SCAN+rVV10 itself. The path is the lowest over all those hops, which may be joined through copies by symmetry. Hops that looked far lower than the highest weren't climbed. No path was tried on which the atom stays behind in place of one of the sheet's, so a lower route may exist. The landings and the path were chosen on the coarser k-mesh. In choosing the deepest minimum, one more within 0.15 eV of the lowest was also compared on the finer one.", "lab_check": "The barriers are unchecked, as we found no measured one for a metal's passage through a known opening. Against related measurements, mostly on supported sheets or bulk crystals, r²SCAN+rVV10 missed two of our marks. Taking a top under the free atom's energy plus 0.3 eV as passable, it gave 4 of 5 reported outcomes (3 of them inferred with DFT's help), but not the only one that was blocked, Au at bilayer silica. For K on graphene it gave a binding 46% (0.46 eV) stronger, and a height just over 7% lower, than those on graphite, against marks of 25% and 7%. It met our marks on 6 bond lengths in graphene's holes (1.2% off on average; 4 are EXAFS fits of N-doped carbon powders) and on adatoms' sites and magnetism (5 of 6 right, but not Co's site).", "known_errors": "The search can miss a lower path or minimum. A second one, with other random starts and twice the effort, moved 5 of 58 random cases' barriers by over 0.1 eV: one down by 0.4 eV (53%), and four up by 8 to 14%. Another learned potential led DFT to a barrier over 0.1 eV lower in 2 of 27 (by 4 to 5%), and to such a deeper minimum in 1 of 28 (by 7% of its binding). Cells about twice as large moved 10 barriers by 0.05 eV on average (1.5% of their mean, but 45% of the smallest), and their binding energies by up to 7%, though the cases that depend most on the k-mesh weren't among them. In 4 cases VASP, on the same structures, differed by up to 0.02 eV in the barrier (at most 8%) and up to 0.13 eV in the binding energy (29% of that one).", "definitions": "A minimum counts if the guest has pulled none of the sheet's atoms from its place and lies within 4.2 Å of the defect's axis, or else only where no other was found. A landing is the lowest such one that an atom dropped from that side relaxed into, which can lie within the sheet, or at which the proposed paths stopped at over 1.8 Å from the middle on that side, if the way from there has the same top. A barrier is the path's top over that landing, so it leaves out the energy to get away again afterwards. The binding energy is the free atom's and the empty sheet's, less that of the deepest minimum that counts, which needn't lie on the path. A height is over the sheet's middle plane, as that lies about the atom. The solid metal is hcp Zn.", "empty_sheet": {"cell": "Pt16Se30", "unstrained_lattice_constant_A": 3.684, "faces_are_alike": true, "widest_straight_channel_radius_to_the_nuclei_A": 2.01, "cell_moment_muB": {"r²SCAN+rVV10": 0.0, "HSE06+rVV10": 0.0, "rev-vdW-DF2": 0.0, "RPBE": 0.0}, "highest_filled_and_lowest_empty_level_from_the_upper_vacuum_eV": {"r²SCAN+rVV10": [-5.62, -4.86], "HSE06+rVV10": [-5.77, -4.76]}, "about": "This is the lowest form that was found from starts near the plain cut. One whose atoms have hopped to other sites could be lower.", "largest_move_as_the_opening_relaxed_A": 0.13}, "free_atom_moment_muB": {"r²SCAN+rVV10": 0.0, "HSE06+rVV10": 0.0, "rev-vdW-DF2": 0.0, "RPBE": 0.0}, "outcome": "In r²SCAN+rVV10 the opening holds the atom 2.0 eV more tightly than the perfect sheet does, so getting away costs more than passing.", "energies": {"barrier_from_above_eV": {"r²SCAN+rVV10": 0.68, "HSE06+rVV10": 0.68, "rev-vdW-DF2": 0.67, "RPBE": 0.66}, "binding_energy_eV": {"r²SCAN+rVV10": 2.27, "HSE06+rVV10": 2.21, "rev-vdW-DF2": 1.58, "RPBE": 0.96}, "top_over_the_free_atom_eV": {"r²SCAN+rVV10": -1.59, "HSE06+rVV10": -1.53, "rev-vdW-DF2": -0.91, "RPBE": -0.29}, "deepest_minimum_over_the_solid_metal_eV": {"r²SCAN+rVV10": -0.58}, "top_over_the_solid_metal_eV": {"r²SCAN+rVV10": 0.1}, "deepest_minimum_over_an_adatom_on_the_perfect_sheet_eV": {"r²SCAN+rVV10": -1.98, "HSE06+rVV10": -2.02, "rev-vdW-DF2": -1.6, "RPBE": -1.43}, "top_over_an_adatom_on_the_perfect_sheet_eV": {"r²SCAN+rVV10": -1.3, "HSE06+rVV10": -1.34, "rev-vdW-DF2": -0.93, "RPBE": -0.77}}, "agreement": {"barrier_from_above": "The 4 functionals span 0.02 eV (3% of r²SCAN+rVV10's value), and agree on the sign.", "binding_energy": "The 4 functionals span 1.31 eV (58% of r²SCAN+rVV10's value), and agree on the sign.", "top_over_the_free_atom": "The 4 functionals span 1.30 eV (82% of r²SCAN+rVV10's value), and agree on the sign."}, "rates": {"about": "log₁₀ of the passages a second of an atom at the upper landing, by Arrhenius's law with an assumed, and not calculated, attempt frequency of 10¹³ per second. It leaves out getting away on the far side, and the atom's leaving by easier ways.", "at_100_C": {"r²SCAN+rVV10": 3.8, "HSE06+rVV10": 3.8, "rev-vdW-DF2": 4.0, "RPBE": 4.1, "spread_in_decades": 0.3}, "at_400_C": {"r²SCAN+rVV10": 7.9, "HSE06+rVV10": 7.9, "rev-vdW-DF2": 8.0, "RPBE": 8.1, "spread_in_decades": 0.1}}, "landing_from_above": {"height_A": 1.08, "nearest_neighbours_A": {"Pt": [2.39, 2.39, 2.59]}, "guest_hirshfeld_moment_muB": 0.0, "guest_bader_charge_e": 0.58, "largest_move_of_a_sheet_atom_A": 0.3, "cell_moment_muB": {"r²SCAN+rVV10": 0.0, "HSE06+rVV10": 0.0, "rev-vdW-DF2": 0.0, "RPBE": 0.0}, "highest_filled_and_lowest_empty_level_from_the_upper_vacuum_eV": {"r²SCAN+rVV10": [-5.25, -4.87], "HSE06+rVV10": [-5.48, -4.81]}}, "top_of_the_path": {"height_A": 0.0, "nearest_neighbours_A": {"Pt": [2.33, 2.33]}, "guest_hirshfeld_moment_muB": 0.0, "guest_bader_charge_e": 0.65, "largest_move_of_a_sheet_atom_A": 0.74, "cell_moment_muB": {"r²SCAN+rVV10": 0.0, "HSE06+rVV10": 0.0, "rev-vdW-DF2": 0.0, "RPBE": 0.0}, "highest_filled_and_lowest_empty_level_from_the_upper_vacuum_eV": {"r²SCAN+rVV10": [-5.19, -4.87], "HSE06+rVV10": [-5.48, -4.81]}, "energy_of_bending_the_sheet_alone_eV": 1.5}, "path": {"about": "From above to below, in r²SCAN+rVV10, without the finer mesh. Energies count from the landing from above, and the images' include the smearing's entropy.", "steps": [{"minimum_eV": 0.0, "height_A": 1.08, "nearest_neighbours_A": {"Pt": [2.39, 2.39, 2.59]}}, {"hop": "climbed", "top_eV": 0.61, "images_height_A": [1.08, 0.56, 0.0, -0.36, -0.74, -1.08], "images_eV": [0.0, 0.22, 0.61, 0.38, 0.11, 0.0], "images_cell_moment_muB": [0, 0, 0, 0, 0, 0]}, {"minimum_eV": 0.0, "height_A": -1.08, "nearest_neighbours_A": {"Pt": [2.39, 2.39, 2.59]}}], "crosses_this_far_from_the_axis_A": 0.1, "higher_paths_tops_eV": [0.94]}, "structures": {"about": "Cartesian positions in Å, from r²SCAN+rVV10, of the guest and of 24 of the sheet's atoms about its way.", "cell": [[14.737, 0.0, 0.0], [-7.368, 12.763, 0.0], [0.0, 0.0, 17.0]], "empty": ["Pt -0.85 1.48 0.00", "Pt -2.74 4.75 0.00", "Se -0.89 3.64 1.27", "Se -2.71 2.59 -1.27", "Pt 2.74 -4.75 0.00", "Pt 0.85 -1.48 0.00", "Se 2.71 -2.59 1.27", "Se 0.89 -3.64 -1.27", "Pt 2.72 1.57 -0.09", "Se 4.52 0.53 1.29", "Se 2.66 -0.51 -1.37", "Pt 0.90 4.73 -0.05", "Se 2.72 3.66 1.29", "Se 0.89 2.56 -1.37", "Pt 4.55 -1.58 -0.05", "Se 4.64 2.68 -1.32", "Se -4.64 -2.68 1.32", "Pt -4.55 1.58 0.05", "Se -2.66 0.51 1.37", "Se -4.52 -0.53 -1.29", "Pt -0.90 -4.73 0.05", "Pt -2.72 -1.57 0.09", "Se -0.89 -2.56 1.37", "Se -2.72 -3.66 -1.29"], "landing_from_above": ["Zn 0.71 0.42 1.10", "Pt -0.99 1.73 0.06", "Pt -2.76 4.77 -0.03", "Se -0.92 3.83 1.37", "Se -2.89 2.67 -1.43", "Pt 2.75 -4.78 -0.03", "Pt 1.01 -1.72 0.06", "Se 2.87 -2.71 1.37", "Se 0.87 -3.83 -1.42", "Pt 2.74 1.57 -0.01", "Se 4.56 0.51 1.34", "Se 2.72 -0.57 -1.30", "Pt 0.92 4.80 0.00", "Se 2.72 3.69 1.34", "Se 0.86 2.64 -1.30", "Pt 4.62 -1.61 -0.01", "Se 4.60 2.66 -1.31", "Se -4.61 -2.66 1.33", "Pt -4.61 1.59 0.00", "Se -2.74 0.57 1.34", "Se -4.52 -0.53 -1.31", "Pt -0.92 -4.79 0.01", "Pt -2.70 -1.56 0.07", "Se -0.87 -2.65 1.34", "Se -2.72 -3.65 -1.31"], "top_of_the_path": ["Zn -0.06 0.11 0.00", "Pt -1.22 2.12 0.00", "Pt -2.74 4.75 0.00", "Se -0.85 3.97 1.56", "Se -3.01 2.72 -1.56", "Pt 2.78 -4.82 0.00", "Pt 1.10 -1.91 0.00", "Se 2.96 -2.76 1.45", "Se 0.91 -3.95 -1.45", "Pt 2.67 1.53 -0.05", "Se 4.51 0.51 1.30", "Se 2.73 -0.63 -1.33", "Pt 0.95 4.84 0.07", "Se 2.72 3.64 1.35", "Se 0.82 2.73 -1.29", "Pt 4.63 -1.62 0.00", "Se 4.56 2.65 -1.32", "Se -4.58 -2.62 1.32", "Pt -4.67 1.60 -0.07", "Se -2.77 0.65 1.29", "Se -4.51 -0.54 -1.35", "Pt -0.91 -4.82 0.00", "Pt -2.66 -1.55 0.05", "Se -0.83 -2.68 1.33", "Se -2.70 -3.65 -1.30"]}, "run_times": ["relaxation with r²SCAN+rVV10 in our DFT code (3 atoms): 9 s on 8 vCPUs (AMD EPYC).", "starting structures, relaxed by the learned potential PET-MAD-S 1.6 (46 atoms): 24 s on 4 vCPUs (AMD EPYC).", "r²SCAN+rVV10 relaxations in our DFT code, with searches for lower electronic states, 24 runs (46 to 47 atoms): 107 to 1,232 s each on 16 vCPUs (AMD EPYC, Intel Xeon).", "a search for resting places and paths, by the learned potential PET-MAD-S 1.6 (47 atoms): 554 s on 8 vCPUs (Intel Xeon).", "r²SCAN+rVV10 climbing elastic band in our DFT code, with a search for lower electronic states at its top, 3 runs (47 atoms): 616 to 1,390 s each on 16 vCPUs (AMD EPYC, Intel Xeon).", "single points in our DFT code, with searches for lower electronic states, by r²SCAN+rVV10, rev-vdW-DF2, RPBE, 5 runs (1 to 47 atoms): 36 to 1,872 s each on 16 vCPUs (AMD EPYC, AMD EPYC 9755).", "HSE06+rVV10 single point in our DFT code, started from r²SCAN+rVV10's, with searches for lower electronic states, 2 runs (47 atoms): 48 to 125 s each on one H100.", "single points in our DFT code, with searches for lower electronic states, by r²SCAN+rVV10 (46 atoms): 1,608 s on 16 vCPUs (Intel Xeon).", "HSE06+rVV10 single point in our DFT code, started from r²SCAN+rVV10's, with searches for lower electronic states, 2 runs (1 to 46 atoms): 15 to 36 s each on one H200.", "r²SCAN+rVV10 relaxation of the solid metal in our DFT code (2 atoms): 17 s on 8 vCPUs (AMD EPYC)."]}